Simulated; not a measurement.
{"material": "amorphous SiO₂/largely crystalline HfO₂ with an oxide layer of 50% Ba and 50% Y", "family": "dipole layers between amorphous silica and largely crystalline hafnia", "design": {"dopant": "Y", "codopant": "Ba", "share": 50}, "added_cations_1e14_per_cm2": {"Ba": 3.63, "Y": 3.63}, "method": "Learned potentials made this structure. NEP89 quenched the two films, and PET-MAD relaxed them, and then, with every mass set to 25 u, melted the middle of the stack at 5000 K, held it at 3200 K for 4.5 ps, cooled it to 1400 K in 9 ps and then to 100 K, and relaxed it. r²SCAN at 500 eV (PAW, Γ point, dipole correction) then relaxed it for up to 12 steps, towards 0.12 eV/Å. Atoms tagged 0 stayed where the potentials put them, and those tagged 2 moved as one body. The undoped stacks' and crystalline oxides' values were calculated beforehand in the DFT code, with the same PAW files. A threshold shift is the vacuum step of a blank, which is the same stack with a layer of HfO₂, less this stack's.", "check_against_measurements": "This method missed its check: for six elements, differences between mean shifts were 0.32 V off, where 0.25 was allowed and predicting no change gives 0.44. That supports a large change's direction, and not its size. The other quantities are unchecked. No measured shift was compared for Ba. Measured with Y alone, in other stacks: −0.14 V for 0.1 nm of its oxide, and −0.22 V for 0.7 nm (Zheng et al., IEEE Transactions on Electron Devices, 2022).", "limits": "There is no silicon channel, gate metal or fixed charge, and the layer was put at the interface by hand. The potentials have no explicit long-range electrostatics. PET-MAD's energies favour large dipoles more than r²SCAN's do, so it probably exaggerates differences between layers. The slab's free faces can set its gap. The melt's height is fixed by an assumed volume for each oxide, which the added thickness mostly repeats.", "note": "This is one small glass. Its step scatters from glass to glass by 0.6 to 1.2 V, depending on the layer, so only the mean of many is a prediction. A state's shares are as the DFT code divides it among the atoms, and another division would give other shares.", "zero_of_the_shifts": "The blank only adds HfO₂ to HfO₂, which should shift nothing, yet its vacuum step lies 0.26 ± 0.05 V from that of the stack with no layer, for an unknown cause. So the zero of these shifts is unsure by about that much, and those from the blank were mostly more negative than the measured ones.", "threshold_shift_of_all_cells_V": {"mean": -1.091, "standard_error": 0.063, "cells": 128, "mean_from_the_stack_with_no_layer": -0.827}, "r2SCAN": {"vacuum_step_hafnia_less_silica_eV": -0.538, "slab_gap_eV": 4.181, "highest_filled_state_shares": {"O": 0.95, "Si": 0.0, "Hf": 0.03, "Y": 0.0, "Ba": 0.02}, "lowest_empty_state_shares": {"O": 0.61, "Si": 0.14, "Hf": 0.12, "Y": 0.05, "Ba": 0.07}, "threshold_shift_V": -1.101, "largest_force_left_eV_per_angstrom": 0.075, "dopants": {"Ba": {"effective_coordination_number": 4.83, "oxygen_bond_angstrom": 2.672, "share_of_its_oxygens_on_Si": 0.83, "share_of_its_oxygens_on_Hf": 0.22}, "Y": {"effective_coordination_number": 5.47, "oxygen_bond_angstrom": 2.277, "share_of_its_oxygens_on_Si": 0.58, "share_of_its_oxygens_on_Hf": 0.58}}, "Si_O_Si_bridges": 39, "oxygens_on_one_Si": 17, "O_O_bonds": 0}, "HSE06_on_that_structure": {"vacuum_step_hafnia_less_silica_eV": -0.633, "slab_gap_eV": 5.164}, "structure_from_the_learned_potentials": {"cell_angstrom": [10.5, 10.5, 29.0], "elements": "O O Si O Si O Si O O O O Si O Si O O Si O O O O O O Si O O O O Si O O O Si Si Si O O Si O O Si O Si O O Si Si O O Si O Si Si O Si Si O O O O O O O O O O O Si O O Si Si O O Hf Hf O O O Hf Hf O O O O Hf Hf O Hf O Hf Hf O O O O O O O Hf Hf O O O O O O O O O Hf Hf O O O Hf Hf O O Hf O Hf O O O O Hf O Hf Hf O Hf Hf O O O O O Hf O Hf O O O Y Y O O O O Y Ba Y O O O O O Ba Ba O Ba", "tags": "000011001110110101010000001100001000010110110011101011110100011001001010111221221112122122212111212211112111122112121222212221112221122212121221111111111111111111", "positions_angstrom": [[2.664, 7.051, 7.321], [5.564, 3.476, 7.792], [6.219, 0.589, 6.822], [2.446, 10.055, 8.732], [0.006, 6.321, 15.037], [8.782, 10.311, 14.812], [6.163, 3.412, 6.291], [1.375, 8.033, 5.288], [6.38, 3.956, 13.952], [4.662, 3.759, 10.229], [10.271, 7.846, 11.546], [8.824, 4.387, 7.11], [5.005, 5.424, 12.301], [4.951, 4.865, 13.897], [7.292, 1.156, 7.934], [2.651, 4.934, 11.297], [5.41, 6.345, 5.798], [4.247, 6.544, 9.879], [6.736, 7.254, 5.489], [0.259, 9.896, 10.058], [0.376, 8.959, 7.539], [8.032, 5.595, 7.789], [9.531, 3.603, 8.35], [0.558, 3.048, 8.372], [3.46, 4.846, 8.37], [6.916, 9.828, 6.088], [9.851, 5.163, 14.165], [9.622, 10.146, 12.382], [0.179, 8.973, 5.941], [4.008, 6.889, 5.104], [3.392, 2.081, 8.392], [5.607, 4.732, 5.474], [1.245, 4.147, 11.189], [7.649, 8.38, 6.28], [3.836, 6.4, 8.248], [9.908, 4.815, 5.969], [5.872, 1.86, 5.825], [0.372, 9.407, 11.633], [5.21, 6.528, 7.397], [1.548, 7.687, 9.673], [6.804, 3.171, 15.371], [7.77, 8.082, 7.89], [4.179, 5.218, 10.889], [9.762, 6.951, 9.046], [9.162, 8.438, 5.642], [3.307, 0.58, 7.77], [8.153, 6.821, 8.835], [1.769, 9.636, 12.325], [0.216, 5.38, 10.85], [0.934, 4.253, 5.863], [0.94, 3.35, 12.52], [4.21, 3.451, 8.656], [7.384, 0.99, 9.55], [7.708, 2.292, 10.304], [1.151, 9.128, 8.936], [9.646, 0.658, 13.669], [0.987, 2.714, 5.242], [4.866, 6.049, 15.018], [1.383, 4.032, 7.393], [1.86, 5.415, 5.23], [4.829, 0.07, 7.518], [1.149, 3.125, 9.885], [7.036, 10.13, 10.215], [2.594, 0.757, 6.315], [7.766, 3.491, 6.31], [3.727, 3.879, 14.28], [0.278, 0.039, 5.434], [2.464, 6.873, 5.701], [7.483, 6.638, 10.267], [0.528, 1.597, 7.623], [0.24, 6.909, 10.3], [1.073, 1.298, 6.094], [3.936, 0.227, 14.826], [9.699, 6.592, 16.492], [8.84, 5.049, 19.753], [2.284, 8.831, 23.475], [0.814, 8.834, 22.082], [9.869, 1.663, 18.002], [8.784, 8.842, 21.875], [2.286, 1.829, 23.475], [8.873, 8.902, 19.698], [7.353, 10.299, 19.981], [2.419, 3.841, 19.441], [1.138, 0.082, 23.896], [0.688, 8.67, 16.763], [2.285, 5.327, 23.473], [10.202, 3.58, 22.36], [4.798, 3.648, 20.212], [7.538, 5.333, 23.459], [3.583, 7.08, 23.845], [4.948, 7.082, 22.369], [3.526, 1.933, 19.746], [3.582, 0.08, 23.85], [7.493, 3.478, 20.132], [9.912, 0.174, 20.212], [5.31, 9.523, 17.582], [8.785, 1.832, 21.877], [2.571, 10.49, 17.229], [0.817, 5.33, 22.076], [4.946, 0.081, 22.372], [3.63, 5.543, 19.684], [6.184, 4.151, 16.483], [4.624, 0.224, 20.187], [0.596, 8.709, 19.247], [3.53, 8.835, 21.889], [4.412, 2.253, 17.934], [9.658, 6.95, 20.055], [0.59, 0.976, 14.351], [7.399, 7.843, 15.601], [6.06, 8.833, 22.076], [4.949, 3.581, 22.369], [0.778, 3.197, 18.464], [9.997, 3.33, 20.203], [6.062, 1.83, 22.083], [7.096, 1.856, 18.297], [10.203, 7.082, 22.358], [5.703, 9.078, 19.477], [8.835, 7.085, 23.827], [6.392, 0.08, 23.894], [7.537, 8.833, 23.461], [8.788, 5.334, 21.874], [9.171, 8.565, 15.864], [1.138, 3.582, 23.896], [8.833, 0.084, 23.838], [3.534, 1.828, 21.889], [1.703, 1.4, 19.2], [0.758, 10.343, 18.137], [4.702, 5.254, 18.051], [7.54, 1.83, 23.465], [10.2, 0.084, 22.362], [3.582, 3.577, 23.845], [4.4, 0.567, 16.668], [8.476, 1.659, 19.817], [6.062, 5.333, 22.075], [6.393, 3.585, 23.89], [1.14, 7.079, 23.89], [4.777, 7.227, 20.174], [8.833, 3.583, 23.83], [0.566, 7.029, 18.105], [3.534, 5.328, 21.889], [6.126, 3.62, 18.566], [0.816, 1.833, 22.08], [6.394, 7.084, 23.889], [7.256, 7.924, 18.887], [0.002, 3.185, 14.663], [3.143, 4.816, 16.282], [1.4, 3.406, 16.542], [10.402, 5.05, 18.43], [8.993, 2.066, 13.298], [8.408, 2.998, 15.66], [6.416, 6.485, 16.896], [7.447, 8.46, 12.005], [8.122, 1.02, 16.634], [9.068, 9.685, 17.667], [6.188, 1.676, 15.633], [2.388, 6.387, 18.333], [1.57, 6.117, 15.465], [10.282, 7.79, 14.334], [2.346, 8.746, 14.796], [8.194, 4.108, 11.823], [7.449, 5.242, 18.372], [2.936, 1.52, 12.978]]}, "structure_after_r2SCAN": {"cell_angstrom": [10.5, 10.5, 29.0], "elements": "O O Si O Si O Si O O O O Si O Si O O Si O O O O O O Si O O O O Si O O O Si Si Si O O Si O O Si O Si O O Si Si O O Si O Si Si O Si Si O O O O O O O O O O O Si O O Si Si O O Hf Hf O O O Hf Hf O O O O Hf Hf O Hf O Hf Hf O O O O O O O Hf Hf O O O O O O O O O Hf Hf O O O Hf Hf O O Hf O Hf O O O O Hf O Hf Hf O Hf Hf O O O O O Hf O Hf O O O Y Y O O O O Y Ba Y O O O O O Ba Ba O Ba", "tags": "000011001110110101010000001100001000010110110011101011110100011001001010111221221112122122212111212211112111122112121222212221112221122212121221111111111111111111", "positions_angstrom": [[2.664, 7.051, 7.321], [5.564, 3.476, 7.792], [6.219, 0.589, 6.822], [2.446, 10.055, 8.732], [-0.47, 6.528, 14.726], [8.341, 10.51, 14.542], [6.163, 3.412, 6.291], [1.375, 8.033, 5.288], [6.007, 4.219, 13.79], [4.613, 3.829, 10.238], [10.081, 7.996, 11.438], [8.824, 4.387, 7.11], [4.753, 5.673, 12.223], [4.581, 5.106, 13.788], [7.292, 1.156, 7.934], [2.508, 4.975, 11.194], [5.41, 6.345, 5.798], [4.148, 6.628, 9.844], [6.736, 7.254, 5.489], [0.164, 10.015, 9.951], [0.376, 8.959, 7.539], [8.032, 5.595, 7.789], [9.531, 3.603, 8.35], [0.558, 3.048, 8.372], [3.46, 4.846, 8.37], [6.916, 9.828, 6.088], [9.331, 5.369, 13.876], [9.39, 10.348, 12.192], [0.179, 8.973, 5.941], [4.008, 6.889, 5.104], [3.392, 2.081, 8.392], [5.607, 4.732, 5.474], [1.078, 4.24, 11.159], [7.649, 8.38, 6.28], [3.836, 6.4, 8.248], [9.908, 4.815, 5.969], [5.872, 1.86, 5.825], [0.153, 9.563, 11.534], [5.21, 6.528, 7.397], [1.48, 7.766, 9.719], [6.363, 3.424, 15.196], [7.77, 8.082, 7.89], [4.028, 5.294, 10.823], [9.742, 6.971, 8.976], [9.162, 8.438, 5.642], [3.307, 0.58, 7.77], [8.135, 6.827, 8.825], [1.527, 9.793, 12.266], [0.082, 5.484, 10.843], [0.934, 4.253, 5.863], [0.736, 3.495, 12.502], [4.21, 3.451, 8.656], [7.284, 0.996, 9.556], [7.496, 2.342, 10.264], [1.116, 9.181, 8.939], [9.302, 0.86, 13.483], [0.987, 2.714, 5.242], [4.4, 6.324, 14.855], [1.383, 4.032, 7.393], [1.86, 5.415, 5.23], [4.829, 0.07, 7.518], [1.088, 3.152, 9.899], [6.929, 10.135, 10.209], [2.594, 0.757, 6.315], [7.766, 3.491, 6.31], [3.37, 4.09, 14.123], [0.278, 0.039, 5.434], [2.464, 6.873, 5.701], [7.45, 6.656, 10.244], [0.528, 1.597, 7.623], [0.138, 7.001, 10.282], [1.073, 1.298, 6.094], [3.538, 0.374, 14.647], [9.271, 6.814, 16.202], [8.241, 5.357, 19.497], [1.648, 9.151, 23.206], [0.178, 9.154, 21.813], [9.323, 1.911, 17.726], [8.148, 9.162, 21.606], [1.65, 2.149, 23.206], [8.297, 9.212, 19.44], [6.767, 10.612, 19.71], [1.827, 4.146, 19.183], [0.502, 0.402, 23.627], [0.182, 8.92, 16.535], [1.649, 5.647, 23.204], [9.566, 3.9, 22.09], [4.201, 3.96, 19.948], [6.903, 5.652, 23.19], [2.947, 7.4, 23.576], [4.312, 7.401, 22.1], [2.943, 2.245, 19.481], [2.946, 0.4, 23.581], [6.892, 3.779, 19.869], [9.314, 0.49, 19.951], [4.775, 9.746, 17.343], [8.149, 2.151, 21.608], [2.073, 10.775, 17.02], [0.181, 5.65, 21.807], [4.31, 0.401, 22.103], [3.058, 5.833, 19.427], [5.712, 4.423, 16.267], [4.036, 0.538, 19.904], [0.032, 9.031, 19.016], [2.894, 9.155, 21.62], [3.836, 2.578, 17.665], [9.088, 7.257, 19.783], [0.195, 1.172, 14.252], [6.931, 8.062, 15.332], [5.424, 9.152, 21.807], [4.313, 3.9, 22.1], [0.188, 3.482, 18.241], [9.383, 3.619, 19.935], [5.426, 2.149, 21.814], [6.546, 2.151, 18.006], [9.568, 7.401, 22.089], [5.123, 9.368, 19.266], [8.199, 7.404, 23.558], [5.756, 0.399, 23.625], [6.901, 9.152, 23.192], [8.152, 5.653, 21.605], [8.701, 8.782, 15.623], [0.502, 3.901, 23.627], [8.198, 0.404, 23.569], [2.898, 2.148, 21.62], [1.122, 1.696, 18.963], [0.227, 10.638, 17.887], [4.122, 5.534, 17.783], [6.904, 2.15, 23.196], [9.564, 0.404, 22.093], [2.946, 3.897, 23.576], [3.907, 0.822, 16.472], [7.881, 1.962, 19.553], [5.426, 5.652, 21.806], [5.757, 3.905, 23.621], [0.505, 7.398, 23.622], [4.181, 7.521, 19.914], [8.197, 3.903, 23.561], [-0.005, 7.313, 17.913], [2.898, 5.647, 21.62], [5.555, 3.915, 18.308], [0.18, 2.152, 21.811], [5.758, 7.403, 23.62], [6.675, 8.223, 18.671], [-0.422, 3.408, 14.489], [2.638, 5.004, 16.057], [0.89, 3.664, 16.347], [9.811, 5.337, 18.191], [8.669, 2.266, 13.088], [7.956, 3.216, 15.463], [5.836, 6.828, 16.692], [7.343, 8.478, 12.085], [7.599, 1.229, 16.38], [8.518, 9.901, 17.4], [5.703, 1.939, 15.399], [1.809, 6.694, 18.098], [1.102, 6.266, 15.068], [9.779, 8.011, 14.055], [1.969, 8.884, 14.68], [7.804, 4.301, 11.673], [6.845, 5.583, 18.155], [2.646, 1.664, 12.792]]}, "run_times": ["melt and quench of 2 cells with the learned potential PET-MAD, 64 runs (162 atoms): 2,029 to 4,530 s each on 4 vCPUs (AMD EPYC, Intel Xeon).", "r²SCAN relaxation, 128 runs (162 atoms): 105 to 1,453 s each on 16 vCPUs (AMD EPYC, Intel Xeon).", "HSE06 single point, 4 runs (162 atoms): 361 to 460 s each on 16 vCPUs (AMD EPYC)."]}